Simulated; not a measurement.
{"formula": "V2MoSe2S4", "space_group": "P3m1", "property": "electric field gradients and quadrupole couplings", "method": {"name": "r²SCAN+rVV10", "program": "dft", "known_error": "In our tests on 74 crystals, none a known magnet or with a U, 83 quadrupole couplings lay typically 10% from the measured ones, but small ones can be far off, and in four salts with nearly degenerate d orbitals Fe's Mössbauer splittings were mostly 1.6 to 3 times too large."}, "notes": ["The gradients are for atoms at rest. Vzz is the tensor's principal value of largest size. A coupling is the size of eQVzz/h, for the isotope's tabulated quadrupole moment Q (Stone, IAEA, INDC(NDS)-0833, 2021). A site's number counts its element's sites in the structure's order.", "The gradients are those of the magnetic state, whose order, uneven filling of the orbitals or slight distortion can give a site a gradient or an asymmetry that the structure's symmetry forbids. Where it makes a site's atoms differ, the largest is given. An NQR line leaves out the hyperfine field of that order, which would split it.", "The remaining notes are on the crystal's structure and ground state.", "r²SCAN+rVV10 can give a metal moments that are too large, or that the real one lacks, and can choose the wrong order."], "caution": "The crystal's structure or ground state is in some doubt; see the notes after the results.", "structure": {"cell": {"a": 3.221, "c": 19.275}, "sites": [["V", "1a", 0, 0, 0], ["V", "1b", "1/3", "2/3", 0.3143], ["Mo", "1a", 0, 0, 0.6426], ["Se", "1b", "1/3", "2/3", 0.555], ["Se", "1b", "1/3", "2/3", 0.7301], ["S", "1a", 0, 0, 0.2381], ["S", "1a", 0, 0, 0.3906], ["S", "1b", "1/3", "2/3", 0.0763], ["S", "1b", "1/3", "2/3", 0.9237]], "relaxed_in": "r²SCAN+rVV10", "starting_structure": "a calculated one from the Alexandria database"}, "values": {"sites": {"V1": {"Vzz_1e21_V_per_m2": -6.12, "asymmetry": 0.0, "Vzz_axis": "along c", "isotope": "51V", "quadrupole_coupling_size_MHz": 7.7, "highest_NQR_line_MHz": 1.65}, "V2": {"Vzz_1e21_V_per_m2": -6.13, "asymmetry": 0.0, "Vzz_axis": "along c", "isotope": "51V", "quadrupole_coupling_size_MHz": 7.71, "highest_NQR_line_MHz": 1.65}, "Mo": {"Vzz_1e21_V_per_m2": -5.86, "asymmetry": 0.0, "isotope": "95Mo", "quadrupole_coupling_size_MHz": 3.12, "highest_NQR_line_MHz": 0.935}, "Se1": {"Vzz_1e21_V_per_m2": -9.81, "asymmetry": 0.0}, "Se2": {"Vzz_1e21_V_per_m2": -10.2, "asymmetry": 0.0}, "S1": {"Vzz_1e21_V_per_m2": -5.31, "asymmetry": 0.0, "isotope": "33S", "quadrupole_coupling_size_MHz": 8.9, "highest_NQR_line_MHz": 4.45}, "S2": {"Vzz_1e21_V_per_m2": -5.25, "asymmetry": 0.0, "isotope": "33S", "quadrupole_coupling_size_MHz": 8.81, "highest_NQR_line_MHz": 4.4}, "S3": {"Vzz_1e21_V_per_m2": -5.33, "asymmetry": 0.0, "isotope": "33S", "quadrupole_coupling_size_MHz": 8.94, "highest_NQR_line_MHz": 4.47}, "S4": {"Vzz_1e21_V_per_m2": -5.44, "asymmetry": 0.0, "isotope": "33S", "quadrupole_coupling_size_MHz": 9.13, "highest_NQR_line_MHz": 4.57}}}, "ground_state": {"method": "r²SCAN+rVV10", "program": "dft", "energy_above_hull_meV_per_atom": 56, "magnetic_order": "ferrimagnetic", "kind_of_order_is_decided_in_this_method": false}, "notes_on_the_results": {"notes": ["By Löwdin's projections, V1's d orbitals hold 3.76 electrons, and dxy + dx²−y² − (dxz + dyz)/2 − dz² is −0.13, with z along the axis of Vzz; V2's d orbitals hold 3.76 electrons, and dxy + dx²−y² − (dxz + dyz)/2 − dz² is −0.13, with z along the axis of Vzz. These counts move charge from anions to cations, so they compare only between sites with like neighbours, and to about 0.03 electron. A positive imbalance makes Vzz more positive, but uneven p orbitals, which aren't counted, often outweigh it.", "At Mo, Se1, Se2, S1, S2, S3 and S4, a coarser mesh of k-points may change the gradient by up to a quarter, or by 0.04 × 10²¹ V/m² where it is small.", "The remaining notes are on the crystal's structure and ground state.", "The magnetic order is undecided, since the lowest states are too close to rank with confidence. Its opposed V moments are equal, as in an antiferromagnet, and it counts as ferrimagnetic only because no symmetry relates their sites.", "The ground state's bands, in r²SCAN+rVV10, touch or overlap only slightly, and that functional can close a real gap."]}, "run_times": {"this_property": ["r²SCAN+rVV10 single point with electric field gradients, 2 runs (9 atoms, spin-polarised): 66 s (1,600 k-points) and 2.2 min (3,125 k-points) on 16 vCPUs (AMD EPYC).", "r²SCAN+rVV10 single point (9 atoms, 900 k-points, spin-polarised): 45 s on 16 vCPUs (AMD EPYC).", "Together these used 66 vCPU-minutes."]}}